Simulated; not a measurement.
{"material": "amorphous Zr₀.₉La₀.₁O₁.₁₉N₀.₅₁ on GaN", "family": "amorphous insulators on GaN and silicon carbide", "design": {"channel": "GaN", "host": "Zr", "guest": "La", "share": 0.1, "nitrogen": 0.3}, "what": "one periodic stack of amorphous Zr₀.₉La₀.₁O₁.₁₉N₀.₅₁ and GaN(0001), with two interfaces", "formula": "Ga120La4Zr36H18N142O54", "method": "Quenched from the melt with the learned potential PET-MAD, and partly relaxed in r²SCAN with the channel's inner planes held. The barriers use this stack's line-up, HSE06 edges for the channel, and dielectric-dependent PBE0 edges for the vibrating glass. The channel is two mirrored halves, whose backs are capped with hydrogen and face each other across a gap.", "check_against_measurements": {"summary": "Barriers for holes were compared with 18 photoemission values from three groups, mostly of simple oxides on GaN. A change of insulator within one group's values was 0.63 eV off, against 1.03 eV for predicting no change, but among the metal oxides alone it was hardly better than predicting no change. Barriers for electrons failed the same check (1.6 eV off, no better than no change), and oxynitrides, the interface's own dipole and the other properties are unchecked.", "properties": {"barrier for holes": {"bar": "missed, with an error in a change of 0.63 eV, where 0.5 was allowed and predicting no change gives 1.03", "least_change_taken_as_resolved": "0.65 eV"}}, "failed": {"barrier for electrons": "an error in a change of 1.63 eV, against a bar of 0.50 and 1.60 for predicting no change"}}, "known_limit": "Against 12 measured cases on GaN and SiC, ten of this method's conduction edges were within about 0.8 eV, as often high as low. MgO's was about 3 eV too low, and that of an oxide of Al and Ti 1.5 eV too high. So a change in the barrier for electrons between insulators was no better than predicting none.", "caveats": ["By our own rule, a cell is partly crystallised if its cations' strongest Bragg peak is over half a perfect crystal's. Glassy ones have 0.15 to 0.4 of it, and some lie between.", "The hybrid's gaps of these glasses can miss those of real films by about 2 eV either way. Silica's is 9.9 eV against a measured 8.9 (Afanas'ev and Stesmans, 2000), and MgO's barriers on GaN are 2.3 eV for holes and 0.1 for electrons, against a measured 1.2 and 2.8 (Supardan and colleagues, 2019)."], "against_photoemission": "This very pair wasn't compared. In the check's ZrO₂ on GaN, the insulator's conduction edge over the channel's valence edge is 0.32 eV below one group's measured value, and the barrier for holes is 0.75 eV above one group's measured value. Nitrogen moves the valence edge, and this design may miss by another amount.", "quench_ps": 13.8, "partly_crystallised": false, "strongest_bragg_peak_of_the_cations": 0.386, "barriers_ev": {"electrons": 0.776, "holes": -0.179}, "r2scan_gap_at_one_k_point_ev": 1.596, "largest_force_left_ev_angstrom": 0.058, "structure_from_learned_potential": {"lattice_angstrom": [[9.567, 5.524, 0.0], [-9.567, 5.524, 0.0], [0.0, 0.0, 45.836]], "sites_fractional": [["Ga", 0.0074, 0.502, 0.6099], ["Ga", 0.1586, 0.8268, 0.6106], ["Ga", 0.0014, 0.0037, 0.6108], ["Ga", 0.1699, 0.3333, 0.6129], ["Ga", 0.338, 0.6728, 0.6138], ["Ga", 0.3301, 0.1659, 0.6134], ["Ga", 0.5043, 0.5009, 0.613], ["Ga", 0.6701, 0.8343, 0.6133], ["Ga", 0.5091, 0.0028, 0.6129], ["Ga", 0.6715, 0.3371, 0.6091], ["Ga", 0.8341, 0.6635, 0.6091], ["Ga", 0.8355, 0.1697, 0.6101], ["N", 0.1748, 0.671, 0.5969], ["N", 0.3351, 0.9981, 0.6008], ["N", 0.1686, 0.1679, 0.5975], ["N", 0.3377, 0.5037, 0.5999], ["N", 0.5045, 0.8362, 0.5987], ["N", 0.4982, 0.3322, 0.5989], ["N", 0.6664, 0.6655, 0.5979], ["N", 0.8338, 0.0017, 0.5978], ["N", 0.6672, 0.1677, 0.5972], ["N", 0.8394, 0.5008, 0.5961], ["N", 0.9979, 0.835, 0.597], ["N", 0.0049, 0.3328, 0.5969], ["Ga", 0.1685, 0.6674, 0.5549], ["Ga", 0.334, 1.0, 0.5564], ["Ga", 0.167, 0.1672, 0.5553], ["Ga", 0.3338, 0.5008, 0.5563], ["Ga", 0.5003, 0.8334, 0.556], ["Ga", 0.4988, 0.3332, 0.5556], ["Ga", 0.6659, 0.6665, 0.5554], ["Ga", 0.8331, 0.9998, 0.5553], ["Ga", 0.6664, 0.1661, 0.5548], ["Ga", 0.8346, 0.5002, 0.5542], ["Ga", 0.9999, 0.8339, 0.5547], ["Ga", 0.001, 0.3331, 0.5549], ["N", 0.0, 0.5, 0.5415], ["N", 0.1667, 0.8333, 0.5415], ["N", 0.0, 0.0, 0.5415], ["N", 0.1667, 0.3333, 0.5415], ["N", 0.3333, 0.6667, 0.5415], ["N", 0.3333, 0.1667, 0.5415], ["N", 0.5, 0.5, 0.5415], ["N", 0.6667, 0.8333, 0.5415], ["N", 0.5, 0.0, 0.5415], ["N", 0.6667, 0.3333, 0.5415], ["N", 0.8333, 0.6667, 0.5415], ["N", 0.8333, 0.1667, 0.5415], ["Ga", 0.0, 0.5, 0.4988], ["Ga", 0.1667, 0.8333, 0.4988], ["Ga", 0.0, 0.0, 0.4988], ["Ga", 0.1667, 0.3333, 0.4988], ["Ga", 0.3333, 0.6667, 0.4988], ["Ga", 0.3333, 0.1667, 0.4988], ["Ga", 0.5, 0.5, 0.4988], ["Ga", 0.6667, 0.8333, 0.4988], ["Ga", 0.5, 0.0, 0.4988], ["Ga", 0.6667, 0.3333, 0.4988], ["Ga", 0.8333, 0.6667, 0.4988], ["Ga", 0.8333, 0.1667, 0.4988], ["N", 0.1667, 0.6667, 0.4848], ["N", 0.3333, 1.0, 0.4848], ["N", 0.1667, 0.1667, 0.4848], ["N", 0.3333, 0.5, 0.4848], ["N", 0.5, 0.8333, 0.4848], ["N", 0.5, 0.3333, 0.4848], ["N", 0.6667, 0.6667, 0.4848], ["N", 0.8333, 1.0, 0.4848], ["N", 0.6667, 0.1667, 0.4848], ["N", 0.8333, 0.5, 0.4848], ["N", 0.0, 0.8333, 0.4848], ["N", 1.0, 0.3333, 0.4848], ["Ga", 0.1667, 0.6667, 0.4421], ["Ga", 0.3333, 1.0, 0.4421], ["Ga", 0.1667, 0.1667, 0.4421], ["Ga", 0.3333, 0.5, 0.4421], ["Ga", 0.5, 0.8333, 0.4421], ["Ga", 0.5, 0.3333, 0.4421], ["Ga", 0.6667, 0.6667, 0.4421], ["Ga", 0.8333, 1.0, 0.4421], ["Ga", 0.6667, 0.1667, 0.4421], ["Ga", 0.8333, 0.5, 0.4421], ["Ga", 0.0, 0.8333, 0.4421], ["Ga", 1.0, 0.3333, 0.4421], ["N", 0.0, 0.5, 0.4282], ["N", 0.1667, 0.8333, 0.4282], ["N", 0.0, 0.0, 0.4282], ["N", 0.1667, 0.3333, 0.4282], ["N", 0.3333, 0.6667, 0.4282], ["N", 0.3333, 0.1667, 0.4282], ["N", 0.5, 0.5, 0.4282], ["N", 0.6667, 0.8333, 0.4282], ["N", 0.5, 0.0, 0.4282], ["N", 0.6667, 0.3333, 0.4282], ["N", 0.8333, 0.6667, 0.4282], ["N", 0.8333, 0.1667, 0.4282], ["Ga", 0.0, 0.5, 0.3855], ["Ga", 0.1667, 0.8333, 0.3855], ["Ga", 0.0, 0.0, 0.3855], ["Ga", 0.1667, 0.3333, 0.3855], ["Ga", 0.3333, 0.6667, 0.3855], ["Ga", 0.3333, 0.1667, 0.3855], ["Ga", 0.5, 0.5, 0.3855], ["Ga", 0.6667, 0.8333, 0.3855], ["Ga", 0.5, 0.0, 0.3855], ["Ga", 0.6667, 0.3333, 0.3855], ["Ga", 0.8333, 0.6667, 0.3855], ["Ga", 0.8333, 0.1667, 0.3855], ["N", 0.1667, 0.6667, 0.3715], ["N", 0.3333, 1.0, 0.3715], ["N", 0.1667, 0.1667, 0.3715], ["N", 0.3333, 0.5, 0.3715], ["N", 0.5, 0.8333, 0.3715], ["N", 0.5, 0.3333, 0.3715], ["N", 0.6667, 0.6667, 0.3715], ["N", 0.8333, 1.0, 0.3715], ["N", 0.6667, 0.1667, 0.3715], ["N", 0.8333, 0.5, 0.3715], ["N", 0.0, 0.8333, 0.3715], ["N", 1.0, 0.3333, 0.3715], ["H", 0.3333, 1.0, 0.3493], ["H", 0.1667, 0.1667, 0.3493], ["H", 0.3333, 0.5, 0.3493], ["H", 0.5, 0.8333, 0.3493], ["H", 0.6667, 0.6667, 0.3493], ["H", 0.6667, 0.1667, 0.3493], ["H", 0.8333, 0.5, 0.3493], ["H", 0.0, 0.8333, 0.3493], ["H", 1.0, 0.3333, 0.3493], ["Ga", 0.9984, 0.4959, 0.0076], ["Ga", 0.1601, 0.8273, 0.003], ["Ga", 0.998, 0.9991, 0.9974], ["Ga", 0.171, 0.337, 0.9969], ["Ga", 0.3331, 0.6683, 0.0027], ["Ga", 0.3318, 0.1658, 0.0073], ["Ga", 0.5023, 0.4993, 0.9997], ["Ga", 0.6613, 0.8253, 0.9982], ["Ga", 0.5012, 0.0, 0.9988], ["Ga", 0.6673, 0.3309, 0.9972], ["Ga", 0.8342, 0.6683, 1.0], ["Ga", 0.8273, 0.1574, 0.9975], ["N", 0.1639, 0.6631, 0.0163], ["N", 0.3316, 0.9969, 0.0139], ["N", 0.1649, 0.168, 0.0135], ["N", 0.3333, 0.4997, 0.0143], ["N", 0.5002, 0.8356, 0.0143], ["N", 0.5028, 0.3304, 0.0138], ["N", 0.6674, 0.6639, 0.0145], ["N", 0.8301, 0.9946, 0.013], ["N", 0.6663, 0.1664, 0.0128], ["N", 0.8307, 0.4974, 0.0135], ["N", 0.9984, 0.8353, 0.0147], ["N", 0.9979, 0.3271, 0.0129], ["Ga", 0.1677, 0.667, 0.0586], ["Ga", 0.3342, 0.9987, 0.0575], ["Ga", 0.1641, 0.1666, 0.0569], ["Ga", 0.3333, 0.4993, 0.0565], ["Ga", 0.5015, 0.8344, 0.0566], ["Ga", 0.5024, 0.3351, 0.0571], ["Ga", 0.6668, 0.6672, 0.0565], ["Ga", 0.8324, 0.9986, 0.0556], ["Ga", 0.6671, 0.1669, 0.0558], ["Ga", 0.8311, 0.4999, 0.0571], ["Ga", 0.9989, 0.8341, 0.0569], ["Ga", 0.9997, 0.33, 0.0567], ["N", 0.0, 0.5, 0.0706], ["N", 0.1667, 0.8333, 0.0706], ["N", 0.0, 0.0, 0.0706], ["N", 0.1667, 0.3333, 0.0706], ["N", 0.3333, 0.6667, 0.0706], ["N", 0.3333, 0.1667, 0.0706], ["N", 0.5, 0.5, 0.0706], ["N", 0.6667, 0.8333, 0.0706], ["N", 0.5, 0.0, 0.0706], ["N", 0.6667, 0.3333, 0.0706], ["N", 0.8333, 0.6667, 0.0706], ["N", 0.8333, 0.1667, 0.0706], ["Ga", 0.0, 0.5, 0.1133], ["Ga", 0.1667, 0.8333, 0.1133], ["Ga", 0.0, 0.0, 0.1133], ["Ga", 0.1667, 0.3333, 0.1133], ["Ga", 0.3333, 0.6667, 0.1133], ["Ga", 0.3333, 0.1667, 0.1133], ["Ga", 0.5, 0.5, 0.1133], ["Ga", 0.6667, 0.8333, 0.1133], ["Ga", 0.5, 0.0, 0.1133], ["Ga", 0.6667, 0.3333, 0.1133], ["Ga", 0.8333, 0.6667, 0.1133], ["Ga", 0.8333, 0.1667, 0.1133], ["N", 0.1667, 0.6667, 0.1273], ["N", 0.3333, 1.0, 0.1273], ["N", 0.1667, 0.1667, 0.1273], ["N", 0.3333, 0.5, 0.1273], ["N", 0.5, 0.8333, 0.1273], ["N", 0.5, 0.3333, 0.1273], ["N", 0.6667, 0.6667, 0.1273], ["N", 0.8333, 1.0, 0.1273], ["N", 0.6667, 0.1667, 0.1273], ["N", 0.8333, 0.5, 0.1273], ["N", 0.0, 0.8333, 0.1273], ["N", 1.0, 0.3333, 0.1273], ["Ga", 0.1667, 0.6667, 0.17], ["Ga", 0.3333, 1.0, 0.17], ["Ga", 0.1667, 0.1667, 0.17], ["Ga", 0.3333, 0.5, 0.17], ["Ga", 0.5, 0.8333, 0.17], ["Ga", 0.5, 0.3333, 0.17], ["Ga", 0.6667, 0.6667, 0.17], ["Ga", 0.8333, 1.0, 0.17], ["Ga", 0.6667, 0.1667, 0.17], ["Ga", 0.8333, 0.5, 0.17], ["Ga", 0.0, 0.8333, 0.17], ["Ga", 1.0, 0.3333, 0.17], ["N", 0.0, 0.5, 0.184], ["N", 0.1667, 0.8333, 0.184], ["N", 0.0, 0.0, 0.184], ["N", 0.1667, 0.3333, 0.184], ["N", 0.3333, 0.6667, 0.184], ["N", 0.3333, 0.1667, 0.184], ["N", 0.5, 0.5, 0.184], ["N", 0.6667, 0.8333, 0.184], ["N", 0.5, 0.0, 0.184], ["N", 0.6667, 0.3333, 0.184], ["N", 0.8333, 0.6667, 0.184], ["N", 0.8333, 0.1667, 0.184], ["Ga", 0.0, 0.5, 0.2267], ["Ga", 0.1667, 0.8333, 0.2267], ["Ga", 0.0, 0.0, 0.2267], ["Ga", 0.1667, 0.3333, 0.2267], ["Ga", 0.3333, 0.6667, 0.2267], ["Ga", 0.3333, 0.1667, 0.2267], ["Ga", 0.5, 0.5, 0.2267], ["Ga", 0.6667, 0.8333, 0.2267], ["Ga", 0.5, 0.0, 0.2267], ["Ga", 0.6667, 0.3333, 0.2267], ["Ga", 0.8333, 0.6667, 0.2267], ["Ga", 0.8333, 0.1667, 0.2267], ["N", 0.1667, 0.6667, 0.2406], ["N", 0.3333, 1.0, 0.2406], ["N", 0.1667, 0.1667, 0.2406], ["N", 0.3333, 0.5, 0.2406], ["N", 0.5, 0.8333, 0.2406], ["N", 0.5, 0.3333, 0.2406], ["N", 0.6667, 0.6667, 0.2406], ["N", 0.8333, 1.0, 0.2406], ["N", 0.6667, 0.1667, 0.2406], ["N", 0.8333, 0.5, 0.2406], ["N", 0.0, 0.8333, 0.2406], ["N", 1.0, 0.3333, 0.2406], ["H", 0.3333, 1.0, 0.2629], ["H", 0.1667, 0.1667, 0.2629], ["H", 0.3333, 0.5, 0.2629], ["H", 0.5, 0.8333, 0.2629], ["H", 0.6667, 0.6667, 0.2629], ["H", 0.6667, 0.1667, 0.2629], ["H", 0.8333, 0.5, 0.2629], ["H", 0.0, 0.8333, 0.2629], ["H", 1.0, 0.3333, 0.2629], ["O", 0.3695, 0.7537, 0.9063], ["O", 0.222, 0.928, 0.9157], ["O", 0.5363, 0.0187, 0.6553], ["Zr", 0.5971, 0.0167, 0.8545], ["La", 0.6916, 0.8913, 0.9176], ["Zr", 0.6092, 0.0493, 0.7765], ["N", 0.3793, 0.9042, 0.8516], ["N", 0.6926, 0.0341, 0.8141], ["Zr", 0.281, 0.6766, 0.7267], ["O", 0.3111, 0.0877, 0.8243], ["N", 0.8414, 0.8202, 0.7628], ["N", 0.0399, 0.1021, 0.8115], ["Zr", 0.1525, 0.1443, 0.682], ["Zr", 0.7005, 0.3978, 0.7694], ["N", 0.6006, 0.4933, 0.7418], ["N", 0.5381, 0.6768, 0.792], ["O", 0.6812, 0.3526, 0.6489], ["Zr", 0.4372, 0.3014, 0.731], ["O", 0.0691, 0.6417, 0.8742], ["N", 0.4977, 0.4869, 0.9596], ["O", 0.6385, 0.8576, 0.8659], ["O", 0.922, 0.0561, 0.9001], ["O", 0.0168, 0.2075, 0.7048], ["N", 0.1573, 0.9491, 0.7738], ["Zr", 0.0125, 0.5563, 0.8038], ["O", 0.9762, 0.1881, 0.7598], ["O", 0.9432, 0.3189, 0.9122], ["La", 0.676, 0.5299, 0.9273], ["Zr", 0.1528, 0.3461, 0.7393], ["Zr", 0.0018, 0.6312, 0.6779], ["O", 0.5168, 0.5009, 0.6566], ["O", 0.1182, 0.8019, 0.6508], ["O", 0.3732, 0.6917, 0.655], ["Zr", 0.0169, 0.8455, 0.9373], ["N", 0.8201, 0.1446, 0.956], ["O", 0.8749, 0.4609, 0.837], ["Zr", 0.9991, 0.0681, 0.8606], ["Zr", 0.9348, 0.7331, 0.8654], ["Zr", 0.011, 0.3486, 0.6714], ["N", 0.6849, 0.8353, 0.6538], ["O", 0.4849, 0.0005, 0.9583], ["O", 0.8559, 0.6737, 0.9602], ["Zr", 0.9088, 0.1971, 0.8049], ["Zr", 0.3241, 0.9929, 0.7466], ["La", 0.3127, 0.9529, 0.6754], ["N", 0.9967, 0.9557, 0.7087], ["N", 0.2232, 0.6716, 0.8169], ["N", 0.1337, 0.7471, 0.7136], ["O", 0.6855, 0.3396, 0.9562], ["O", 0.6385, 0.0724, 0.8998], ["N", 0.046, 0.5188, 0.6494], ["O", 0.1461, 0.7952, 0.9635], ["O", 0.8341, 0.2032, 0.65], ["Zr", 0.6705, 0.4828, 0.6793], ["Zr", 0.6905, 0.2079, 0.6795], ["O", 0.1743, 0.4692, 0.8729], ["O", 0.4158, 0.902, 0.7169], ["Zr", 0.2779, 0.6938, 0.8664], ["N", 0.4541, 0.6645, 0.711], ["N", 0.2333, 0.538, 0.7599], ["O", 0.633, 0.4083, 0.8067], ["O", 0.5792, 0.1877, 0.851], ["Zr", 0.2471, 0.1938, 0.8009], ["Zr", 0.7422, 0.2341, 0.9277], ["O", 0.856, 0.3918, 0.6935], ["Zr", 0.6243, 0.6969, 0.7505], ["Zr", 0.3386, 0.4208, 0.8675], ["Zr", 0.849, 0.8288, 0.6745], ["Zr", 0.9756, 0.7839, 0.7336], ["O", 0.0314, 0.756, 0.8178], ["O", 0.0863, 0.9395, 0.8636], ["O", 0.053, 0.3983, 0.8048], ["O", 0.7216, 0.8299, 0.7094], ["Zr", 0.3517, 0.5169, 0.6766], ["Zr", 0.8625, 0.0263, 0.7293], ["O", 0.6772, 0.9456, 0.7539], ["O", 0.7084, 0.6054, 0.8526], ["O", 0.9215, 0.2185, 0.8512], ["O", 0.6267, 0.7899, 0.9593], ["Zr", 0.6356, 0.7286, 0.8348], ["N", 0.8701, 0.7532, 0.9041], ["N", 0.8397, 0.6536, 0.702], ["O", 0.907, 0.5654, 0.7682], ["O", 0.2768, 0.2841, 0.7606], ["O", 0.1924, 0.2142, 0.8731], ["O", 0.7722, 0.2559, 0.777], ["O", 0.4175, 0.6224, 0.8471], ["O", 0.7698, 0.3968, 0.8915], ["Zr", 0.966, 0.4077, 0.8732], ["O", 0.3108, 0.3813, 0.8204], ["O", 0.8287, 0.648, 0.6496], ["N", 0.1767, 0.3499, 0.9555], ["O", 0.4767, 0.3472, 0.8703], ["O", 0.2856, 0.0916, 0.712], ["Zr", 0.3232, 0.5627, 0.8019], ["O", 0.1684, 0.4921, 0.7026], ["Zr", 0.5742, 0.8578, 0.6861], ["Zr", 0.3592, 0.5289, 0.9425], ["Zr", 0.3218, 0.8443, 0.9392], ["O", 0.5633, 0.2851, 0.6976], ["O", 0.2964, 0.1398, 0.6534], ["Zr", 0.6603, 0.3912, 0.8503], ["O", 0.4408, 0.53, 0.9032], ["O", 0.2978, 0.3412, 0.706], ["O", 0.8546, 0.8585, 0.8368], ["O", 0.0011, 0.0048, 0.6516], ["O", 0.3184, 0.6756, 0.9626], ["O", 0.3928, 0.905, 0.7792], ["N", 0.496, 0.1831, 0.7576], ["La", 0.334, 0.0903, 0.8759], ["Zr", 0.0053, 0.1832, 0.937], ["N", 0.1787, 0.3296, 0.6545], ["Zr", 0.9707, 0.8914, 0.798], ["Zr", 0.2598, 0.8779, 0.8133], ["N", 0.0074, 0.0065, 0.956], ["O", 0.7222, 0.0667, 0.7021]]}, "structure_after_r2scan": {"lattice_angstrom": [[9.567, 5.524, 0.0], [-9.567, 5.524, 0.0], [0.0, 0.0, 45.836]], "sites_fractional": [["Ga", 0.0069, 0.5044, 0.6106], ["Ga", 0.1583, 0.8283, 0.6109], ["Ga", 0.0009, 0.0048, 0.6108], ["Ga", 0.1701, 0.3352, 0.6131], ["Ga", 0.3382, 0.6738, 0.6141], ["Ga", 0.3294, 0.168, 0.6134], ["Ga", 0.5055, 0.5022, 0.6142], ["Ga", 0.6698, 0.836, 0.6135], ["Ga", 0.509, 0.0041, 0.6126], ["Ga", 0.6699, 0.338, 0.6093], ["Ga", 0.8335, 0.6642, 0.61], ["Ga", 0.8358, 0.172, 0.6105], ["N", 0.175, 0.6729, 0.5971], ["N", 0.3347, 0.9999, 0.6008], ["N", 0.1679, 0.1691, 0.5974], ["N", 0.3393, 0.5056, 0.6001], ["N", 0.504, 0.8373, 0.5986], ["N", 0.4973, 0.3338, 0.5988], ["N", 0.6666, 0.6666, 0.5983], ["N", 0.8337, 0.0039, 0.5978], ["N", 0.6676, 0.1694, 0.5972], ["N", 0.8384, 0.502, 0.5964], ["N", 0.9973, 0.8356, 0.5972], ["N", 0.0049, 0.3355, 0.5972], ["Ga", 0.1686, 0.6676, 0.5552], ["Ga", 0.3339, 0.0002, 0.5565], ["Ga", 0.1669, 0.1675, 0.5554], ["Ga", 0.3343, 0.5011, 0.5567], ["Ga", 0.5003, 0.8335, 0.5561], ["Ga", 0.4986, 0.3337, 0.5558], ["Ga", 0.6658, 0.6665, 0.5558], ["Ga", 0.833, 0.0002, 0.5555], ["Ga", 0.6667, 0.1665, 0.555], ["Ga", 0.8346, 0.5005, 0.5546], ["Ga", 0.9995, 0.8338, 0.555], ["Ga", 0.0011, 0.3335, 0.5553], ["N", 0.0, 0.5, 0.5415], ["N", 0.1667, 0.8333, 0.5415], ["N", 0.0, 0.0, 0.5415], ["N", 0.1667, 0.3333, 0.5415], ["N", 0.3333, 0.6667, 0.5415], ["N", 0.3333, 0.1667, 0.5415], ["N", 0.5, 0.5, 0.5415], ["N", 0.6667, 0.8333, 0.5415], ["N", 0.5, 0.0, 0.5415], ["N", 0.6667, 0.3333, 0.5415], ["N", 0.8333, 0.6667, 0.5415], ["N", 0.8333, 0.1667, 0.5415], ["Ga", 0.0, 0.5, 0.4988], ["Ga", 0.1667, 0.8333, 0.4988], ["Ga", 0.0, 0.0, 0.4988], ["Ga", 0.1667, 0.3333, 0.4988], ["Ga", 0.3333, 0.6667, 0.4988], ["Ga", 0.3333, 0.1667, 0.4988], ["Ga", 0.5, 0.5, 0.4988], ["Ga", 0.6667, 0.8333, 0.4988], ["Ga", 0.5, 0.0, 0.4988], ["Ga", 0.6667, 0.3333, 0.4988], ["Ga", 0.8333, 0.6667, 0.4988], ["Ga", 0.8333, 0.1667, 0.4988], ["N", 0.1667, 0.6667, 0.4848], ["N", 0.3333, 1.0, 0.4848], ["N", 0.1667, 0.1667, 0.4848], ["N", 0.3333, 0.5, 0.4848], ["N", 0.5, 0.8333, 0.4848], ["N", 0.5, 0.3333, 0.4848], ["N", 0.6667, 0.6667, 0.4848], ["N", 0.8333, 1.0, 0.4848], ["N", 0.6667, 0.1667, 0.4848], ["N", 0.8333, 0.5, 0.4848], ["N", 0.0, 0.8333, 0.4848], ["N", 1.0, 0.3333, 0.4848], ["Ga", 0.1667, 0.6667, 0.4421], ["Ga", 0.3333, 1.0, 0.4421], ["Ga", 0.1667, 0.1667, 0.4421], ["Ga", 0.3333, 0.5, 0.4421], ["Ga", 0.5, 0.8333, 0.4421], ["Ga", 0.5, 0.3333, 0.4421], ["Ga", 0.6667, 0.6667, 0.4421], ["Ga", 0.8333, 1.0, 0.4421], ["Ga", 0.6667, 0.1667, 0.4421], ["Ga", 0.8333, 0.5, 0.4421], ["Ga", 0.0, 0.8333, 0.4421], ["Ga", 1.0, 0.3333, 0.4421], ["N", 0.0, 0.5, 0.4282], ["N", 0.1667, 0.8333, 0.4282], ["N", 0.0, 0.0, 0.4282], ["N", 0.1667, 0.3333, 0.4282], ["N", 0.3333, 0.6667, 0.4282], ["N", 0.3333, 0.1667, 0.4282], ["N", 0.5, 0.5, 0.4282], ["N", 0.6667, 0.8333, 0.4282], ["N", 0.5, 0.0, 0.4282], ["N", 0.6667, 0.3333, 0.4282], ["N", 0.8333, 0.6667, 0.4282], ["N", 0.8333, 0.1667, 0.4282], ["Ga", 0.0, 0.5, 0.3855], ["Ga", 0.1667, 0.8333, 0.3855], ["Ga", 0.0, 0.0, 0.3855], ["Ga", 0.1667, 0.3333, 0.3855], ["Ga", 0.3333, 0.6667, 0.3855], ["Ga", 0.3333, 0.1667, 0.3855], ["Ga", 0.5, 0.5, 0.3855], ["Ga", 0.6667, 0.8333, 0.3855], ["Ga", 0.5, 0.0, 0.3855], ["Ga", 0.6667, 0.3333, 0.3855], ["Ga", 0.8333, 0.6667, 0.3855], ["Ga", 0.8333, 0.1667, 0.3855], ["N", 0.1667, 0.6667, 0.3715], ["N", 0.3333, 1.0, 0.3715], ["N", 0.1667, 0.1667, 0.3715], ["N", 0.3333, 0.5, 0.3715], ["N", 0.5, 0.8333, 0.3715], ["N", 0.5, 0.3333, 0.3715], ["N", 0.6667, 0.6667, 0.3715], ["N", 0.8333, 1.0, 0.3715], ["N", 0.6667, 0.1667, 0.3715], ["N", 0.8333, 0.5, 0.3715], ["N", 0.0, 0.8333, 0.3715], ["N", 1.0, 0.3333, 0.3715], ["H", 0.3333, 1.0, 0.3493], ["H", 0.1667, 0.1667, 0.3493], ["H", 0.3333, 0.5, 0.3493], ["H", 0.5, 0.8333, 0.3493], ["H", 0.6667, 0.6667, 0.3493], ["H", 0.6667, 0.1667, 0.3493], ["H", 0.8333, 0.5, 0.3493], ["H", 0.0, 0.8333, 0.3493], ["H", 1.0, 0.3333, 0.3493], ["Ga", 0.9987, 0.496, 0.0068], ["Ga", 0.1586, 0.8258, 0.0026], ["Ga", 0.997, 0.9979, 0.9974], ["Ga", 0.1687, 0.3352, 0.9969], ["Ga", 0.3329, 0.6674, 0.0024], ["Ga", 0.3312, 0.1656, 0.0064], ["Ga", 0.5016, 0.4985, 0.9993], ["Ga", 0.6612, 0.8249, 0.9982], ["Ga", 0.4997, 0.9982, 0.9989], ["Ga", 0.6663, 0.3295, 0.9972], ["Ga", 0.8327, 0.6666, 0.9999], ["Ga", 0.8259, 0.1563, 0.9973], ["N", 0.164, 0.6628, 0.0163], ["N", 0.3299, 0.9961, 0.0138], ["N", 0.1645, 0.167, 0.0136], ["N", 0.3323, 0.4987, 0.0143], ["N", 0.4997, 0.8346, 0.0145], ["N", 0.5024, 0.3295, 0.014], ["N", 0.6667, 0.6632, 0.0146], ["N", 0.8294, 0.994, 0.0132], ["N", 0.6647, 0.1648, 0.013], ["N", 0.8304, 0.4962, 0.0136], ["N", 0.9974, 0.8337, 0.0147], ["N", 0.9964, 0.3267, 0.0131], ["Ga", 0.1675, 0.6669, 0.0583], ["Ga", 0.3338, 0.9988, 0.0571], ["Ga", 0.1643, 0.1666, 0.0566], ["Ga", 0.3331, 0.4992, 0.0563], ["Ga", 0.5014, 0.8342, 0.0565], ["Ga", 0.5022, 0.3347, 0.0568], ["Ga", 0.6667, 0.6671, 0.0563], ["Ga", 0.8323, 0.9985, 0.0555], ["Ga", 0.6669, 0.1667, 0.0556], ["Ga", 0.8312, 0.4998, 0.0568], ["Ga", 0.9987, 0.834, 0.0566], ["Ga", 0.9995, 0.3301, 0.0564], ["N", 0.0, 0.5, 0.0706], ["N", 0.1667, 0.8333, 0.0706], ["N", 0.0, 0.0, 0.0706], ["N", 0.1667, 0.3333, 0.0706], ["N", 0.3333, 0.6667, 0.0706], ["N", 0.3333, 0.1667, 0.0706], ["N", 0.5, 0.5, 0.0706], ["N", 0.6667, 0.8333, 0.0706], ["N", 0.5, 0.0, 0.0706], ["N", 0.6667, 0.3333, 0.0706], ["N", 0.8333, 0.6667, 0.0706], ["N", 0.8333, 0.1667, 0.0706], ["Ga", 0.0, 0.5, 0.1133], ["Ga", 0.1667, 0.8333, 0.1133], ["Ga", 0.0, 0.0, 0.1133], ["Ga", 0.1667, 0.3333, 0.1133], ["Ga", 0.3333, 0.6667, 0.1133], ["Ga", 0.3333, 0.1667, 0.1133], ["Ga", 0.5, 0.5, 0.1133], ["Ga", 0.6667, 0.8333, 0.1133], ["Ga", 0.5, 0.0, 0.1133], ["Ga", 0.6667, 0.3333, 0.1133], ["Ga", 0.8333, 0.6667, 0.1133], ["Ga", 0.8333, 0.1667, 0.1133], ["N", 0.1667, 0.6667, 0.1273], ["N", 0.3333, 1.0, 0.1273], ["N", 0.1667, 0.1667, 0.1273], ["N", 0.3333, 0.5, 0.1273], ["N", 0.5, 0.8333, 0.1273], ["N", 0.5, 0.3333, 0.1273], ["N", 0.6667, 0.6667, 0.1273], ["N", 0.8333, 1.0, 0.1273], ["N", 0.6667, 0.1667, 0.1273], ["N", 0.8333, 0.5, 0.1273], ["N", 0.0, 0.8333, 0.1273], ["N", 1.0, 0.3333, 0.1273], ["Ga", 0.1667, 0.6667, 0.17], ["Ga", 0.3333, 1.0, 0.17], ["Ga", 0.1667, 0.1667, 0.17], ["Ga", 0.3333, 0.5, 0.17], ["Ga", 0.5, 0.8333, 0.17], ["Ga", 0.5, 0.3333, 0.17], ["Ga", 0.6667, 0.6667, 0.17], ["Ga", 0.8333, 1.0, 0.17], ["Ga", 0.6667, 0.1667, 0.17], ["Ga", 0.8333, 0.5, 0.17], ["Ga", 0.0, 0.8333, 0.17], ["Ga", 1.0, 0.3333, 0.17], ["N", 0.0, 0.5, 0.184], ["N", 0.1667, 0.8333, 0.184], ["N", 0.0, 0.0, 0.184], ["N", 0.1667, 0.3333, 0.184], ["N", 0.3333, 0.6667, 0.184], ["N", 0.3333, 0.1667, 0.184], ["N", 0.5, 0.5, 0.184], ["N", 0.6667, 0.8333, 0.184], ["N", 0.5, 0.0, 0.184], ["N", 0.6667, 0.3333, 0.184], ["N", 0.8333, 0.6667, 0.184], ["N", 0.8333, 0.1667, 0.184], ["Ga", 0.0, 0.5, 0.2267], ["Ga", 0.1667, 0.8333, 0.2267], ["Ga", 0.0, 0.0, 0.2267], ["Ga", 0.1667, 0.3333, 0.2267], ["Ga", 0.3333, 0.6667, 0.2267], ["Ga", 0.3333, 0.1667, 0.2267], ["Ga", 0.5, 0.5, 0.2267], ["Ga", 0.6667, 0.8333, 0.2267], ["Ga", 0.5, 0.0, 0.2267], ["Ga", 0.6667, 0.3333, 0.2267], ["Ga", 0.8333, 0.6667, 0.2267], ["Ga", 0.8333, 0.1667, 0.2267], ["N", 0.1667, 0.6667, 0.2406], ["N", 0.3333, 1.0, 0.2406], ["N", 0.1667, 0.1667, 0.2406], ["N", 0.3333, 0.5, 0.2406], ["N", 0.5, 0.8333, 0.2406], ["N", 0.5, 0.3333, 0.2406], ["N", 0.6667, 0.6667, 0.2406], ["N", 0.8333, 1.0, 0.2406], ["N", 0.6667, 0.1667, 0.2406], ["N", 0.8333, 0.5, 0.2406], ["N", 0.0, 0.8333, 0.2406], ["N", 1.0, 0.3333, 0.2406], ["H", 0.3333, 1.0, 0.2629], ["H", 0.1667, 0.1667, 0.2629], ["H", 0.3333, 0.5, 0.2629], ["H", 0.5, 0.8333, 0.2629], ["H", 0.6667, 0.6667, 0.2629], ["H", 0.6667, 0.1667, 0.2629], ["H", 0.8333, 0.5, 0.2629], ["H", 0.0, 0.8333, 0.2629], ["H", 1.0, 0.3333, 0.2629], ["O", 0.3649, 0.7498, 0.9062], ["O", 0.217, 0.9234, 0.9161], ["O", 0.5357, 0.0211, 0.6545], ["Zr", 0.5891, 0.012, 0.8547], ["La", 0.682, 0.8835, 0.9171], ["Zr", 0.598, 0.0431, 0.7762], ["N", 0.3715, 0.8989, 0.8512], ["N", 0.6821, 0.0317, 0.8142], ["Zr", 0.2785, 0.6776, 0.7271], ["O", 0.2969, 0.0776, 0.8237], ["N", 0.8336, 0.8106, 0.7636], ["N", 0.0313, 0.0974, 0.8116], ["Zr", 0.1456, 0.1468, 0.6818], ["Zr", 0.6905, 0.3919, 0.7696], ["N", 0.5978, 0.4875, 0.7405], ["N", 0.5326, 0.6692, 0.7919], ["O", 0.6699, 0.3488, 0.6487], ["Zr", 0.4287, 0.2961, 0.7303], ["O", 0.0625, 0.6361, 0.8746], ["N", 0.4918, 0.4805, 0.9596], ["O", 0.6299, 0.8522, 0.8656], ["O", 0.9109, 0.0477, 0.9003], ["O", 0.0102, 0.2149, 0.7045], ["N", 0.1451, 0.9428, 0.7724], ["Zr", 0.0029, 0.551, 0.805], ["O", 0.971, 0.1883, 0.7598], ["O", 0.9376, 0.3128, 0.9121], ["La", 0.6697, 0.5241, 0.926], ["Zr", 0.1471, 0.347, 0.7393], ["Zr", 0.0034, 0.6411, 0.6788], ["O", 0.5179, 0.5015, 0.6575], ["O", 0.1189, 0.8094, 0.6511], ["O", 0.3735, 0.6919, 0.655], ["Zr", 0.0106, 0.84, 0.9371], ["N", 0.818, 0.1422, 0.9563], ["O", 0.8649, 0.4563, 0.8382], ["Zr", 0.9912, 0.0648, 0.8607], ["Zr", 0.9263, 0.7286, 0.8652], ["Zr", 0.0125, 0.3575, 0.6712], ["N", 0.6816, 0.8383, 0.6539], ["O", 0.4774, 0.994, 0.9589], ["O", 0.8506, 0.67, 0.9604], ["Zr", 0.8991, 0.1915, 0.8045], ["Zr", 0.3139, 0.9855, 0.7456], ["La", 0.3152, 0.9628, 0.6745], ["N", 0.9899, 0.9654, 0.7084], ["N", 0.2166, 0.6653, 0.8177], ["N", 0.1351, 0.7578, 0.7148], ["O", 0.6811, 0.3347, 0.9566], ["O", 0.6301, 0.0656, 0.9008], ["N", 0.0458, 0.5279, 0.6499], ["O", 0.1393, 0.7871, 0.9635], ["O", 0.8353, 0.209, 0.6502], ["Zr", 0.6763, 0.4819, 0.6818], ["Zr", 0.6856, 0.2092, 0.6785], ["O", 0.168, 0.465, 0.8736], ["O", 0.416, 0.9026, 0.715], ["Zr", 0.2707, 0.688, 0.8662], ["N", 0.451, 0.664, 0.7112], ["N", 0.2297, 0.538, 0.7601], ["O", 0.6187, 0.398, 0.807], ["O", 0.5681, 0.1811, 0.8526], ["Zr", 0.2384, 0.1881, 0.8], ["Zr", 0.7372, 0.2311, 0.9273], ["O", 0.8437, 0.4051, 0.6922], ["Zr", 0.6208, 0.6928, 0.7504], ["Zr", 0.331, 0.4149, 0.8675], ["Zr", 0.8439, 0.8318, 0.6745], ["Zr", 0.9778, 0.8011, 0.7336], ["O", 0.0283, 0.7544, 0.8184], ["O", 0.0762, 0.936, 0.8649], ["O", 0.0425, 0.393, 0.8053], ["O", 0.7166, 0.8336, 0.7095], ["Zr", 0.3543, 0.5187, 0.6769], ["Zr", 0.8543, 0.0343, 0.7285], ["O", 0.6738, 0.9446, 0.7544], ["O", 0.7012, 0.5995, 0.8531], ["O", 0.9117, 0.2127, 0.8512], ["O", 0.624, 0.7871, 0.9598], ["Zr", 0.6292, 0.7234, 0.8345], ["N", 0.8625, 0.7456, 0.9045], ["N", 0.8412, 0.6633, 0.7028], ["O", 0.8946, 0.5526, 0.7702], ["O", 0.2707, 0.2845, 0.7603], ["O", 0.1821, 0.2109, 0.8747], ["O", 0.7596, 0.2473, 0.7759], ["O", 0.4112, 0.6158, 0.8469], ["O", 0.7606, 0.3894, 0.8928], ["Zr", 0.96, 0.4027, 0.8732], ["O", 0.3007, 0.373, 0.8206], ["O", 0.8289, 0.65, 0.6505], ["N", 0.1701, 0.3458, 0.9558], ["O", 0.4686, 0.342, 0.8712], ["O", 0.275, 0.0893, 0.7116], ["Zr", 0.3171, 0.5566, 0.8018], ["O", 0.1638, 0.4973, 0.703], ["Zr", 0.5681, 0.8583, 0.6863], ["Zr", 0.3537, 0.5231, 0.9425], ["Zr", 0.3166, 0.8395, 0.9389], ["O", 0.5551, 0.2765, 0.6975], ["O", 0.2911, 0.1444, 0.6531], ["Zr", 0.6501, 0.3842, 0.8503], ["O", 0.4346, 0.5259, 0.9035], ["O", 0.2916, 0.3422, 0.706], ["O", 0.8474, 0.8523, 0.8374], ["O", 0.9971, 0.0061, 0.6512], ["O", 0.3146, 0.671, 0.9627], ["O", 0.3799, 0.8931, 0.7774], ["N", 0.4811, 0.1769, 0.7582], ["La", 0.3235, 0.084, 0.8754], ["Zr", 0.0, 0.1782, 0.9366], ["N", 0.1743, 0.3342, 0.6545], ["Zr", 0.9628, 0.886, 0.7983], ["Zr", 0.2544, 0.871, 0.8127], ["N", 0.0061, 0.0037, 0.9563], ["O", 0.716, 0.0714, 0.7024]]}, "definitions": "The barrier for holes is the channel's valence edge less the insulator's, and that for electrons is the insulator's conduction edge less the channel's. By our own rule, the glass's valence edge passes over one filled level for every 20 anions, which in oxides usually puts it 0.2 to 0.7 eV under the highest, and with nitrogen can put it further. Its conduction edge passes over up to as many empty levels that are spread over fewer than ten atoms.", "run_times": ["r²SCAN and HSE06 on the channel's crystal (4 atoms): 11 s on 16 vCPUs (Intel Xeon).", "melt, quench and vibrations of the glass with PET-MAD, 6 runs (105 atoms): 1,025 to 2,297 s each on 4 vCPUs (AMD EPYC, Intel Xeon).", "r²SCAN relaxation of the glass in the DFT code, 6 runs (105 atoms): 281 to 711 s each on 16 vCPUs (AMD EPYC, Intel Xeon).", "levels of the glass in the DFT code, once with HSE06 and twice with dielectric-dependent PBE0, 6 runs (105 atoms): 314 to 568 s each on 16 vCPUs (AMD EPYC, Intel Xeon).", "melt and quench of the insulator on the channel with PET-MAD, 10 runs (284 atoms): 699 to 1,599 s each on 16 vCPUs (AMD EPYC, Intel Xeon).", "r²SCAN relaxation of the stack in the DFT code, 10 runs (374 atoms): 461 to 2,555 s each on 16 vCPUs (AMD EPYC, Intel Xeon)."]}